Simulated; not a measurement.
{"material": "amorphous GeSe₄", "nominal_atomic_percent": {"Ge": 20.0, "Se": 80.0}, "how_its_cells_were_made": "A learned potential (a NEP) cooled 6 melts of about 100 atoms (starting temperature 1200 K) at 0.7 K/ps, under 0.3 GPa, and another, PET-MAD, annealed them. VASP, in r²SCAN+rVV10 without spin, then relaxed each glass's atoms and volume at 0 K. The melts were cooled under a load, which was chosen to bring six trial glasses near their measured densities. So fast a quench leaves more disorder than a real glass has, and the composition may really crystallise or unmix.", "cell": "Number 4 of 6. One cell's values scatter about the glass's.", "atoms_in_the_cell": {"Ge": 20, "Se": 80}, "structure": {"method": "A learned potential's quench, last relaxed in r²SCAN+rVV10 by our DFT code.", "cubic_cell_side_angstrom": 14.594, "positions_angstrom": {"Ge": [[8.31, 4.09, 12.83], [5.64, 8.29, 3.88], [8.92, 9.26, 3.16], [7.75, 9.58, 6.52], [1.61, 10.05, 14.29], [12.82, 10.99, 6.81], [9.86, 12.32, 4.81], [1.34, 13.56, 11.16], [6.0, 5.39, 14.37], [7.98, 4.07, 7.76], [0.65, 2.41, 10.78], [0.15, 5.9, 11.06], [10.88, 3.37, 6.97], [1.59, 12.56, 2.03], [1.39, 12.46, 5.72], [10.75, 1.63, 12.55], [3.83, 7.2, 1.09], [8.04, 10.61, 11.91], [0.51, 4.2, 3.58], [10.62, 9.18, 12.92]], "Se": [[12.18, 4.78, 5.59], [5.91, 1.7, 3.05], [7.12, 10.93, 9.74], [13.46, 6.85, 12.87], [0.75, 0.16, 5.83], [8.59, 2.02, 11.72], [2.44, 0.11, 2.55], [11.65, 1.48, 1.51], [2.78, 3.42, 10.62], [10.94, 0.31, 8.93], [6.23, 14.23, 10.34], [13.74, 7.38, 2.39], [5.21, 0.89, 0.95], [2.6, 7.08, 6.88], [8.77, 2.69, 6.02], [7.35, 12.52, 0.44], [5.98, 7.73, 0.24], [0.22, 6.46, 4.34], [3.75, 12.13, 5.96], [5.47, 8.92, 6.16], [11.75, 14.47, 3.16], [14.3, 12.79, 0.59], [10.32, 5.31, 12.43], [7.29, 0.67, 8.58], [14.31, 11.86, 11.57], [2.75, 7.54, 9.17], [3.24, 11.37, 0.78], [12.82, 5.41, 1.57], [2.0, 7.71, 14.28], [10.06, 4.6, 8.82], [0.59, 0.45, 9.43], [13.04, 7.68, 6.89], [12.6, 8.72, 11.68], [2.06, 0.27, 13.02], [4.82, 14.19, 6.22], [11.62, 3.67, 13.5], [0.47, 7.8, 9.63], [9.46, 14.52, 3.98], [7.25, 0.21, 14.58], [7.84, 4.11, 0.57], [3.37, 8.08, 3.23], [6.28, 5.01, 12.03], [13.67, 4.03, 10.03], [6.34, 2.84, 8.93], [1.29, 5.13, 6.93], [0.22, 4.2, 1.22], [5.62, 5.17, 5.39], [13.27, 2.94, 4.5], [11.85, 12.96, 5.95], [0.67, 11.25, 3.82], [11.3, 8.69, 0.57], [6.73, 6.03, 7.29], [10.21, 11.46, 12.38], [7.98, 11.93, 6.21], [11.6, 10.38, 8.78], [0.33, 0.49, 3.56], [2.18, 5.17, 12.08], [3.93, 4.82, 0.79], [8.51, 8.28, 12.33], [6.26, 11.53, 13.2], [12.73, 9.26, 5.19], [6.28, 14.37, 4.34], [1.39, 10.27, 11.92], [10.41, 11.07, 2.84], [12.32, 1.57, 7.5], [11.18, 8.1, 8.22], [0.42, 11.41, 7.63], [6.7, 6.15, 3.56], [9.27, 8.28, 5.3], [11.98, 0.29, 11.01], [2.57, 3.26, 6.39], [14.05, 10.45, 0.66], [8.02, 8.92, 8.8], [3.21, 12.36, 10.33], [9.55, 7.54, 1.61], [4.03, 14.36, 9.39], [2.75, 3.47, 4.04], [0.22, 1.72, 13.03], [6.73, 10.1, 2.81], [10.98, 0.05, 14.3]]}}, "density": {"method": "The volume that VASP's r²SCAN+rVV10 gave after the learned potential's quench.", "known_error": "It was about 4% under the measured density in 32 chalcogenide glasses and films.", "g_per_cm3": 4.15}, "thermal_conductivity": {"method": "Calculated by the harmonic theory of Allen and Feldman, in r²SCAN+rVV10 without spin, by our plane-wave PAW DFT code. That relaxed the cell's atoms again at its volume, to 0.003 eV/Å, and found its force constants by perturbation theory, at 300 eV and Γ. They were interpolated to 4×4×4 wavevectors, with the long-ranged forces of the Born charges. A mode's diffusivity sums its couplings to the others by the heat flux, and we gave that sum's delta function a Gaussian's standard deviation of 0.38 meV, which is four spacings of the lower half of the modes. The modes have Bose–Einstein statistics, and the structure is frozen at every temperature. Anharmonicity, the long free paths of sound waves, any electrons' heat and a film's interfaces are left out.", "known_error": "It usually reads low, and it failed its check on changes. For about 35 chalcogenide glasses and films at room temperature, it gave a median of about 0.75 of the measured value, and 0.6 to 1.15 for eight in ten. Most bulk selenides read about 0.7, as did Ge₂Sb₂Te₅, the best-measured film, while one laboratory's films and two Te-rich glasses mostly read high. It followed the changes among bulk Ge–Ga–Se glasses, but among like tellurides it did worse than assuming none. Other temperatures are unchecked, and many such glasses soften or crystallise below 600 K.", "at_300_k_w_per_m_k": 0.129, "along_x_y_and_z_at_300_k_w_per_m_k": [0.116, 0.125, 0.147], "by_temperature_w_per_m_k": {"100 K": 0.117, "150 K": 0.123, "200 K": 0.127, "250 K": 0.128, "300 K": 0.129, "400 K": 0.13, "500 K": 0.131, "600 K": 0.131}}, "dielectric_response": {"method": "Perturbation theory in r²SCAN+rVV10 by our DFT code, on one shifted k-point, with the ions' part from the harmonic modes at Γ. One soft mode can dominate that part in a cell.", "known_error": "These weren't checked against measurements, and defect levels in a quenched cell's gap can inflate them. In 99 chalcogenide cells the electronic constant was a median 6% above that of a method in VASP, and the static one 9%.", "electronic_dielectric_constant": 6.4, "static_dielectric_constant": 7.96, "mean_born_charges_e": {"Ge": 2.34, "Se": -0.58}}, "run_times": ["r²SCAN+rVV10 relaxation, perturbation theory with a field and Allen–Feldman sums in our DFT code (100 atoms): 1,224 s on 16 vCPUs (AMD EPYC)."]}